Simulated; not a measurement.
{"formula": "Mn3O4", "space_group": "I4_1/amd", "property": "how the gap and the moments change with volume and pressure", "method": {"name": "a calculation under pressure, starting from the crystal as relaxed in vdW-DF3-opt2", "program": "VASP 6.6.1", "run_in": "vdW-DF3-opt2", "as_run": ["VASP calculated the response to pressure, in vdW-DF3-opt2."], "in_general": "The crystal is held at 2% less and more volume, or 1% if its gap is narrow, with its shape and atoms relaxed, in the ground state's own method and magnetic order. The gap is that method's own, and not a hybrid's. No slope counts where the two sides differ widely, as when another band edge or spin state takes over. Our DFT code or VASP gives each cell's forces, stress, moments and levels. Our DFT code relaxes the atoms, and our own scripts do so for VASP, whose stress they correct for its cutoff. They also choose the cells and take differences."}, "values": {"gap's_slope_with_the_logarithm_of_the_volume_in_eV": 3.06, "gap's_slope_with_pressure_in_meV_per_GPa": -23.9, "least_direct_gap's_slope_with_the_logarithm_of_the_volume_in_eV": 3.09, "growth_of_the_moments_for_1%_more_volume_in_%": 0.35, "bulk_modulus_under_hydrostatic_pressure_in_GPa": 128}, "structure": {"origin_choice": 2, "cell": {"a": 5.727, "c": 9.343}, "sites": [["Mn", "4a", 0, 0.75, 0.125], ["Mn", "8d", 0, 0, 0.5], ["O", "16h", 0, 0.0249, 0.256]], "relaxed_in": "vdW-DF3-opt2", "starting_structure": "a measured one from the Crystallography Open Database"}, "notes_on_the_results": {"notes": ["VASP calculated the response to pressure, in vdW-DF3-opt2.", "Under pressure: with 2% less and more volume (steps of 0.02 in ln V), and the shape and atoms relaxed, in the same magnetic order, the pressure changes by +2.70 and −2.42 GPa, which is a bulk modulus of 128 GPa. Each 1% of volume changes a by 0.21% and c by 0.58%.", "The vdW-DF3-opt2 gap changes by −62 meV when squeezed and by +61 meV when stretched, so dE/d ln V is 3.06 eV and dE/dP is −23.9 meV per GPa.", "The least direct gap changes by −62 meV when squeezed and by +62 meV when stretched, so its dE/d ln V is 3.09 eV and its dE/dP is −24.2 meV per GPa.", "The integral of the spin density's size, which is 1.70 μB per atom, changes by −0.75% when squeezed and by +0.67% when stretched, so d ln m/d ln V is 0.35."]}, "run_times": {"this_calculation": ["The learned potential PET-OMat, finite-difference Hessian to precondition DFT's relaxation, 8 runs (14 atoms): 9 to 13 s each on 4 vCPUs (Intel Xeon), summing to 88 s.", "VASP, vdW-DF3-opt2 relaxation in a fixed cell, 8 runs (14 atoms, 245 k-points, spin-polarised): from 5.5 min (2 steps) to 17 min (4 steps) on 16 vCPUs (AMD EPYC), summing to 91 min.", "VASP, vdW-DF3-opt2 single point with band energies, 3 runs (14 atoms, 245 k-points, bands at 78 k-points, spin-polarised): 8.1 to 9.1 min each on 16 vCPUs, summing to 26 min.", "Together these used 31 vCPU-hours."]}}